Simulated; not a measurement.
{"material": "amorphous SiO₂/largely crystalline HfO₂ with an oxide layer of La, at 3.6×10¹⁴ cations/cm²", "family": "thinner and thicker dipole layers between amorphous silica and largely crystalline hafnia", "design": {"dopant": "La", "codopant": null, "share": 50, "cations": 4}, "added_cations_1e14_per_cm2": {"La": 3.63}, "method": "Learned potentials made this structure. NEP89 quenched the two films, and PET-MAD relaxed them, and then, with every mass set to 25 u, melted the middle of the stack at 5000 K, held it at 3200 K for 4.5 ps, cooled it to 1400 K in 9 ps and then to 100 K, and relaxed it. r²SCAN at 500 eV (PAW, Γ point, dipole correction) then relaxed it for up to 12 steps, towards 0.12 eV/Å. Atoms tagged 0 stayed where the potentials put them, and those tagged 2 moved as one body. The undoped stacks' and crystalline oxides' values were calculated beforehand in the DFT code, with the same PAW files. A threshold shift is the vacuum step of a blank, which is the same stack with a layer of HfO₂, less this stack's. The blank's layer has as many cations as this one. What HSE06 adds to the blank is taken from a blank with eight. No cell was tested for whether bonds still join the silica to the hafnia.", "check_against_measurements": "At this dose the method failed its check. With La, Al and Y, mean shifts from the blank were 0.165 V off, where predicting no shift gives 0.166, though the three came out in the measured order. From the stack with no layer, which wasn't the check's zero, they were 0.05 V off. The measured values were interpolated or scaled from other doses, and the other elements and quantities are unchecked at this one. Measured with La alone, in other stacks: −55 mV for each 10¹⁴/cm² (Suarez-Segovia et al., IEEE Electron Device Letters), and −0.35 V from a cap of unknown dose (Sato et al., VLSI Symposium 2008).", "limits": "There is no silicon channel, gate metal or fixed charge, and the layer was put at the interface by hand. The potentials have no explicit long-range electrostatics. PET-MAD's energies favour large dipoles more than r²SCAN's do, so it probably exaggerates differences between layers. The slab's free faces can set its gap. The melt's height is fixed by an assumed volume for each oxide, which the added thickness mostly repeats.", "note": "This is one small glass. Its step scatters from glass to glass by 0.6 to 1.2 V, depending on the layer, so only the mean of many is a prediction. A state's shares are as the DFT code divides it among the atoms, and another division would give other shares.", "zero_of_the_shifts": "The blank only adds HfO₂ to HfO₂, which should shift nothing, yet its vacuum step lies 0.21 ± 0.05 V from that of the stack with no layer, for an unknown cause. So the zero of these shifts is unsure by about that much, and those from the blank were mostly more negative than the measured ones.", "threshold_shift_of_all_cells_V": {"mean": -0.358, "standard_error": 0.069, "cells": 128, "mean_from_the_stack_with_no_layer": -0.145}, "r2SCAN": {"vacuum_step_hafnia_less_silica_eV": -2.063, "slab_gap_eV": 4.321, "highest_filled_state_shares": {"Si": 0.03, "O": 0.95, "Hf": 0.0, "La": 0.02}, "lowest_empty_state_shares": {"Si": 0.0, "O": 0.4, "Hf": 0.59, "La": 0.01}, "threshold_shift_V": 0.622, "largest_force_left_eV_per_angstrom": 0.039, "dopants": {"La": {"effective_coordination_number": 4.59, "oxygen_bond_angstrom": 2.412, "share_of_its_oxygens_on_Si": 0.71, "share_of_its_oxygens_on_Hf": 0.59}}, "Si_O_Si_bridges": 40, "oxygens_on_one_Si": 17, "O_O_bonds": 0}, "structure_from_the_learned_potentials": {"cell_angstrom": [10.5, 10.5, 28.0], "elements": "Si Si Si O O Si O Si O O O O O Si O Si O Si O O O Si O O Si O O O O O Si Si Si O Si Si O Si O O O O Si O Si O O O O O Si Si O O O Si Si O O O Si O O Si O O O O O O O O O O Hf O Hf Hf Hf O O Hf O O O O O O Hf Hf O Hf Hf O O Hf Hf O O Hf Hf Hf O O O Hf O Hf O Hf Hf O O O O O Hf O O Hf O O O O O O O O O O Hf O O O O O Hf O O Hf O O O Hf O O La La O La O O O La", "tags": "0111111110000101010111011111001000110011111001111100000000010000100101112111222211211221122121221212212121112212111211221111212112112221212222211111111111", "positions_angstrom": [[6.223, 4.49, 6.469], [6.472, 4.526, 9.502], [8.413, 2.508, 10.713], [6.323, 5.192, 12.666], [0.903, 10.285, 15.515], [1.044, 5.72, 10.711], [1.073, 4.785, 9.384], [2.136, 9.234, 15.86], [0.005, 8.706, 11.204], [4.187, 0.811, 5.818], [7.568, 8.087, 5.92], [6.368, 3.982, 7.996], [7.666, 4.291, 5.721], [9.505, 7.477, 11.571], [9.73, 7.758, 7.401], [3.605, 0.138, 11.62], [4.166, 2.169, 8.012], [7.755, 0.293, 14.453], [9.373, 4.705, 7.655], [8.875, 2.673, 12.226], [4.685, 9.743, 12.464], [6.393, 5.809, 14.219], [4.89, 8.663, 6.273], [6.386, 7.425, 13.915], [10.442, 1.114, 15.607], [7.279, 5.924, 9.578], [7.987, 7.769, 11.122], [6.484, 9.303, 10.312], [3.679, 10.112, 8.112], [10.27, 10.38, 7.128], [7.29, 10.366, 9.366], [9.988, 9.17, 8.142], [6.169, 7.696, 6.729], [6.127, 0.39, 8.294], [6.81, 7.491, 9.888], [5.159, 5.702, 11.597], [9.416, 6.224, 5.371], [9.2, 7.764, 5.866], [9.596, 3.12, 9.793], [1.24, 5.073, 12.179], [7.762, 5.27, 14.966], [0.849, 2.412, 15.365], [1.395, 8.654, 10.31], [8.571, 9.499, 8.819], [10.389, 3.931, 8.668], [5.598, 7.207, 11.027], [7.978, 1.015, 10.251], [7.106, 3.393, 10.422], [1.885, 7.1, 10.409], [9.714, 1.058, 17.101], [9.216, 4.729, 6.025], [3.746, 9.859, 6.492], [6.428, 7.874, 8.352], [5.076, 3.48, 5.863], [2.205, 9.547, 5.951], [0.645, 10.102, 5.795], [0.906, 2.618, 6.126], [0.977, 9.071, 8.762], [0.717, 1.18, 5.323], [5.047, 4.8, 10.26], [3.995, 2.358, 6.392], [5.842, 6.102, 6.43], [2.51, 2.918, 6.0], [4.596, 0.791, 8.774], [4.365, 0.872, 10.36], [0.59, 2.769, 7.746], [10.373, 3.712, 5.449], [2.463, 9.665, 10.958], [10.183, 8.895, 5.1], [9.508, 7.049, 13.117], [7.808, 9.907, 13.097], [3.807, 5.954, 12.344], [9.749, 4.692, 21.078], [2.804, 5.84, 17.11], [4.603, 4.669, 17.029], [4.422, 3.273, 18.594], [1.0, 0.557, 21.371], [6.249, 8.465, 22.468], [2.745, 3.219, 22.47], [6.249, 9.939, 21.078], [4.448, 5.971, 19.21], [1.196, 4.076, 16.457], [6.248, 1.967, 20.885], [3.146, 1.184, 17.088], [4.436, 0.733, 19.273], [4.497, 1.922, 22.843], [0.999, 1.927, 22.843], [0.97, 0.991, 19.277], [6.251, 2.174, 18.648], [9.748, 3.221, 22.47], [2.75, 9.942, 21.084], [8.262, 10.067, 17.628], [6.246, 3.217, 22.47], [9.191, 1.116, 14.579], [0.999, 7.175, 22.844], [9.752, 8.47, 22.472], [6.366, 8.769, 12.415], [2.749, 1.969, 20.884], [5.034, 5.356, 15.017], [4.498, 0.555, 21.37], [4.496, 5.804, 21.363], [7.956, 4.718, 17.259], [6.252, 7.215, 20.881], [2.38, 8.862, 17.464], [7.994, 1.922, 22.841], [9.856, 2.323, 18.731], [7.992, 9.653, 15.666], [2.806, 7.151, 18.619], [8.0, 7.172, 22.837], [0.998, 5.808, 21.367], [6.202, 7.148, 18.834], [0.995, 4.369, 22.896], [7.991, 5.953, 19.217], [9.264, 6.333, 17.042], [9.706, 3.698, 17.073], [4.497, 4.363, 22.891], [9.587, 7.298, 18.744], [7.685, 8.506, 18.732], [9.755, 1.971, 20.886], [2.749, 8.468, 22.47], [7.963, 3.314, 18.845], [6.307, 3.394, 16.928], [3.656, 9.775, 15.507], [6.232, 0.457, 17.42], [7.997, 4.365, 22.892], [9.909, 8.847, 17.557], [9.751, 9.942, 21.083], [8.132, 0.858, 19.204], [0.565, 5.293, 15.034], [6.248, 4.689, 21.078], [4.369, 10.139, 17.519], [6.37, 1.089, 14.575], [4.5, 7.17, 22.836], [2.747, 7.219, 20.883], [9.759, 7.221, 20.884], [0.954, 6.516, 19.14], [7.997, 5.804, 21.365], [4.658, 8.406, 18.484], [2.746, 4.691, 21.081], [7.998, 0.554, 21.37], [4.501, 9.612, 22.895], [7.997, 9.614, 22.896], [1.001, 9.617, 22.9], [2.709, 2.052, 18.818], [3.093, 1.213, 12.696], [3.177, 3.692, 15.83], [4.094, 1.567, 14.657], [9.71, 7.738, 15.276], [9.941, 6.151, 10.748], [9.611, 4.498, 13.246], [6.232, 5.994, 17.239], [1.264, 3.411, 18.434], [1.662, 7.936, 15.041], [2.723, 5.964, 14.186]]}, "structure_after_r2SCAN": {"cell_angstrom": [10.5, 10.5, 28.0], "elements": "Si Si Si O O Si O Si O O O O O Si O Si O Si O O O Si O O Si O O O O O Si Si Si O Si Si O Si O O O O Si O Si O O O O O Si Si O O O Si Si O O O Si O O Si O O O O O O O O O O Hf O Hf Hf Hf O O Hf O O O O O O Hf Hf O Hf Hf O O Hf Hf O O Hf Hf Hf O O O Hf O Hf O Hf Hf O O O O O Hf O O Hf O O O O O O O O O O Hf O O O O O Hf O O Hf O O O Hf O O La La O La O O O La", "tags": "0111111110000101010111011111001000110011111001111100000000010000100101112111222211211221122121221212212121112212111211221111212112112221212222211111111111", "positions_angstrom": [[6.223, 4.49, 6.469], [6.375, 4.509, 9.508], [8.347, 2.54, 10.671], [6.054, 5.241, 12.666], [0.528, 10.778, 15.453], [0.905, 5.748, 10.744], [1.036, 4.772, 9.456], [1.746, 9.693, 15.735], [-0.127, 8.737, 11.178], [4.187, 0.811, 5.818], [7.568, 8.087, 5.92], [6.368, 3.982, 7.996], [7.666, 4.291, 5.721], [9.375, 7.498, 11.53], [9.73, 7.758, 7.401], [3.485, 0.195, 11.597], [4.166, 2.169, 8.012], [7.41, 0.608, 14.345], [9.373, 4.705, 7.655], [8.806, 2.794, 12.172], [4.502, 9.745, 12.453], [6.078, 5.95, 14.168], [4.89, 8.663, 6.273], [6.266, 7.544, 13.859], [10.03, 1.568, 15.542], [7.175, 5.905, 9.638], [7.851, 7.785, 11.118], [6.412, 9.343, 10.291], [3.679, 10.112, 8.112], [10.27, 10.38, 7.128], [7.289, 10.371, 9.36], [9.988, 9.17, 8.142], [6.169, 7.696, 6.729], [6.127, 0.39, 8.294], [6.705, 7.473, 9.891], [4.947, 5.733, 11.528], [9.416, 6.224, 5.371], [9.2, 7.764, 5.866], [9.51, 3.124, 9.728], [0.998, 5.162, 12.254], [7.372, 5.343, 14.979], [0.292, 2.958, 15.244], [1.295, 8.683, 10.331], [8.571, 9.499, 8.819], [10.389, 3.931, 8.668], [5.436, 7.237, 10.982], [7.968, 1.016, 10.26], [6.982, 3.35, 10.414], [1.772, 7.127, 10.489], [9.278, 1.543, 17.021], [9.216, 4.729, 6.025], [3.746, 9.859, 6.492], [6.428, 7.874, 8.352], [5.076, 3.48, 5.863], [2.205, 9.547, 5.951], [0.645, 10.102, 5.795], [0.906, 2.618, 6.126], [0.977, 9.071, 8.762], [0.717, 1.18, 5.323], [4.923, 4.797, 10.211], [3.995, 2.358, 6.392], [5.842, 6.102, 6.43], [2.51, 2.918, 6.0], [4.596, 0.791, 8.774], [4.311, 0.87, 10.352], [0.59, 2.769, 7.746], [10.373, 3.712, 5.449], [2.32, 9.722, 10.991], [10.183, 8.895, 5.1], [9.338, 7.111, 13.084], [7.56, 10.096, 13.085], [3.569, 5.932, 12.243], [9.254, 5.208, 21.001], [2.346, 6.243, 17.058], [4.153, 5.068, 16.938], [3.944, 3.722, 18.524], [0.505, 1.073, 21.294], [5.754, 8.981, 22.391], [2.25, 3.735, 22.394], [5.754, 10.455, 21.002], [3.969, 6.449, 19.156], [0.827, 4.577, 16.448], [5.754, 2.483, 20.809], [2.665, 1.607, 17.014], [3.966, 1.181, 19.198], [4.002, 2.438, 22.766], [0.504, 2.443, 22.766], [0.483, 1.458, 19.213], [5.785, 2.611, 18.561], [9.254, 3.737, 22.394], [2.255, 10.458, 21.008], [7.833, 10.515, 17.56], [5.751, 3.733, 22.393], [8.801, 1.486, 14.494], [0.504, 7.691, 22.767], [9.257, 8.986, 22.395], [6.218, 8.867, 12.344], [2.254, 2.485, 20.808], [4.654, 5.663, 14.921], [4.004, 1.071, 21.293], [4.002, 6.32, 21.287], [7.497, 5.141, 17.153], [5.757, 7.731, 20.804], [1.931, 9.268, 17.33], [7.5, 2.438, 22.765], [9.4, 2.812, 18.655], [7.58, 10.05, 15.62], [2.337, 7.602, 18.528], [7.505, 7.688, 22.76], [0.503, 6.324, 21.291], [5.726, 7.583, 18.746], [0.5, 4.885, 22.82], [7.505, 6.421, 19.153], [8.723, 6.834, 16.922], [9.3, 4.217, 17.066], [4.003, 4.879, 22.815], [9.099, 7.755, 18.641], [7.195, 8.954, 18.612], [9.26, 2.487, 20.81], [2.255, 8.984, 22.393], [7.484, 3.76, 18.749], [5.821, 3.79, 16.852], [3.277, 10.227, 15.426], [5.764, 0.916, 17.309], [7.502, 4.881, 22.816], [9.486, 9.325, 17.533], [9.256, 10.458, 21.007], [7.646, 1.318, 19.126], [0.227, 5.8, 15.059], [5.753, 5.205, 21.001], [3.926, 10.584, 17.442], [6.058, 1.453, 14.36], [4.005, 7.686, 22.76], [2.253, 7.735, 20.807], [9.265, 7.737, 20.808], [0.471, 6.97, 19.052], [7.503, 6.32, 21.289], [4.188, 8.845, 18.383], [2.251, 5.207, 21.005], [7.504, 1.07, 21.294], [4.006, 10.128, 22.818], [7.503, 10.13, 22.819], [0.506, 10.133, 22.824], [2.246, 2.481, 18.735], [2.966, 1.332, 12.606], [2.731, 4.112, 15.734], [3.836, 1.995, 14.516], [9.338, 8.131, 15.126], [9.822, 6.21, 10.665], [9.385, 4.502, 13.408], [5.756, 6.413, 17.154], [0.831, 3.867, 18.4], [1.29, 8.424, 14.861], [2.359, 6.366, 14.006]]}, "run_times": ["melt and quench of 2 cells with the learned potential PET-MAD, 64 runs (154 atoms): 1,943 to 4,357 s each on 4 vCPUs (AMD EPYC, Intel Xeon).", "r²SCAN relaxation, 128 runs (154 atoms): 103 to 865 s each on 16 vCPUs (AMD EPYC, Intel Xeon).", "HSE06 single point, 4 runs (154 atoms): 361 to 417 s each on 16 vCPUs (AMD EPYC)."]}